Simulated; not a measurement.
{"material": "amorphous Ta₆₄Hf₂₇Si₉ oxide", "family": "optical oxide films and glasses", "design": {"base": "Ta", "second": "Hf", "second_percent": 27, "third": "Si", "third_percent": 9, "fourth": null, "fourth_percent": 0}, "nominal_atomic_percent": {"Hf": 8.13, "O": 69.88, "Si": 2.71, "Ta": 19.28}, "method": "One cell of this glass, which learned potentials quenched from the melt and DFT then relaxed. One cell's values scatter about the glass's. Springs kept the hot anions from pairing. So fast a quench leaves more disorder than a real glass has, and the composition may really crystallise or unmix. VASP then calculated the cells in r²SCAN+rVV10 at one k-point, without spin. A cell counts as relaxed if no force is over 0.15 eV/Å. A learned potential proposes how the ions follow a strain or a field, and directions in which it slides are pinned. That can leave one cell's modulus a fifth too high. The moduli are Voigt's averages, an upper bound. Neighbours are counted within 1.32 times the cation's usual distance to its three nearest anions, and their means are over the cations. The mean bond length averages each kind of bond's median. The formation energy is from the elements' crystals and molecules, whose runs had their own cutoff and k-meshes, with no correction. The electrons' responses are plain r²SCAN's. The spectrum is of independent electrons on a finer mesh, with the empty bands raised by HSE06's shift. Tauc's line is fitted where α is 30,000 to 200,000 per cm, and no gap is given where it ends well below the cells' lowest transitions. The index is at 633 nm, from ε∞ in a finite field, with that spectrum's dispersion.", "check_against_measurements": {"summary": "Against measurements on dense films and bulk glasses of oxides and oxynitrides, this method's mean error, and its root-mean-square error in a change, were: density 1% low and 5% (45 cases); Young's modulus 18% low and 21% (29 cases); index 1% high and 3% (34 cases); dielectric constant κ 3% low and 37% (76 cases); Tauc gap 13% low and 23% (31 cases, and 1 with no value). Over amorphous materials of all sorts, they were 1% high and 2% for 50 bond lengths, and 1% high and 13% for 53 coordination numbers. No formation energy or thermal conductivity was compared.", "properties": {"density": {"bar": "met", "least_change_taken_as_resolved": "12%"}, "Young's modulus": {"bar": "missed, with an error in a change of 21% (23% among films), against a bar of 11% and 64% for predicting no change", "least_change_taken_as_resolved": "26%"}, "refractive index": {"bar": "missed, with an error in a change of 4.1% among films, against a bar of 3.5% and 19% for predicting no change", "least_change_taken_as_resolved": "7%"}, "dielectric constant κ": {"bar": "missed, with an error in a change of 37% (45% among films), against a bar of 15% and 90% for predicting no change", "least_change_taken_as_resolved": "57%"}, "Tauc gap": {"bar": "missed, with an error in a change of 23%, against a bar of 9% and 39% for predicting no change", "least_change_taken_as_resolved": "26%"}, "mean bond length": {"bar": "missed, with an error in a change of 2.7% among films, against a bar of 2% and 22% for predicting no change", "least_change_taken_as_resolved": "4%"}, "mean coordination number": {"bar": "missed, with an error in a change of 13% (15% among films), against a bar of 10% and 69% for predicting no change", "least_change_taken_as_resolved": "17%"}}}, "atoms_in_the_cell": {"Hf": 8, "O": 72, "Si": 3, "Ta": 20}, "density_g_per_cm3": 7.78, "youngs_modulus_gpa": 113.901, "mean_coordination": 5.806, "mean_bond_length_angstrom": 1.983, "formation_energy_ev_per_atom": -3.201, "static_dielectric_constant": 17.823, "refractive_index": 2.086, "tauc_gap_ev": 4.745, "bulk_modulus_gpa": 75.62, "shear_modulus_gpa": 45.598, "electronic_dielectric_constant": 4.19, "hse06_gap_between_levels_at_gamma_ev": 4.876, "failures": [], "structure_from_the_learned_potential": {"cubic_cell_side_angstrom": 11.229, "positions_angstrom": {"Hf": [[4.766, 5.973, 0.869], [8.979, 4.392, 8.564], [3.485, 6.229, 6.153], [10.75, 6.223, 5.537], [6.567, 4.057, 6.142], [7.978, 9.946, 9.588], [4.216, 3.104, 8.869], [7.861, 7.054, 7.092]], "O": [[7.131, 0.469, 3.056], [2.616, 1.456, 4.692], [1.008, 6.115, 9.172], [8.589, 4.861, 2.7], [1.3, 3.128, 6.492], [8.626, 3.041, 6.836], [7.542, 8.606, 2.874], [3.716, 1.761, 10.402], [6.202, 3.212, 1.963], [1.328, 5.941, 6.547], [8.447, 10.263, 7.298], [3.213, 6.704, 2.442], [5.756, 9.519, 9.842], [10.873, 3.71, 8.185], [3.619, 7.211, 7.909], [1.526, 3.206, 3.031], [9.214, 5.453, 10.198], [3.959, 1.559, 2.083], [4.788, 4.169, 10.656], [2.261, 3.635, 9.378], [0.553, 7.63, 0.349], [0.739, 5.36, 1.677], [10.406, 4.307, 5.242], [2.942, 10.774, 0.15], [8.435, 2.71, 0.697], [6.23, 6.133, 2.518], [7.629, 6.196, 5.093], [3.475, 8.673, 10.021], [7.981, 8.92, 0.197], [9.689, 5.925, 7.297], [1.289, 0.664, 9.592], [8.275, 7.851, 9.115], [8.111, 0.193, 11.179], [7.212, 0.944, 6.012], [5.886, 10.576, 1.103], [6.181, 8.116, 7.447], [5.275, 5.465, 5.954], [1.564, 0.06, 7.067], [2.988, 4.649, 4.682], [7.082, 0.378, 8.841], [10.145, 1.102, 7.475], [3.097, 6.366, 11.001], [9.543, 1.953, 2.971], [7.33, 2.997, 4.363], [10.994, 9.597, 6.942], [9.249, 6.961, 1.354], [1.039, 6.299, 3.925], [3.729, 4.291, 1.756], [6.192, 1.956, 10.897], [9.93, 10.439, 9.456], [3.321, 4.351, 7.324], [0.867, 8.511, 2.74], [3.621, 9.484, 2.246], [5.02, 2.783, 5.076], [1.623, 1.713, 0.749], [9.554, 10.455, 4.861], [5.868, 3.097, 7.739], [3.61, 1.766, 7.173], [6.649, 6.176, 11.069], [3.62, 7.664, 4.85], [0.842, 0.179, 2.912], [9.474, 10.54, 2.135], [4.037, 10.08, 7.315], [1.137, 9.044, 9.183], [8.421, 2.41, 9.358], [9.892, 6.913, 3.729], [10.975, 1.479, 4.993], [2.35, 9.878, 4.775], [7.317, 5.241, 7.773], [4.813, 0.058, 4.927], [5.042, 7.932, 0.847], [9.245, 8.071, 5.984]], "Si": [[7.803, 1.753, 10.778], [9.56, 9.638, 6.264], [2.349, 0.898, 10.754]], "Ta": [[4.847, 2.756, 0.769], [8.272, 6.93, 10.875], [3.192, 2.953, 5.744], [1.357, 4.59, 8.116], [0.337, 10.558, 8.531], [6.181, 1.205, 4.511], [3.03, 11.091, 6.013], [8.079, 3.133, 2.545], [10.665, 2.725, 6.27], [2.249, 5.08, 2.882], [2.118, 1.559, 2.557], [1.803, 7.466, 10.222], [8.234, 1.148, 7.616], [2.673, 8.483, 3.417], [4.483, 9.589, 0.346], [11.118, 6.975, 2.175], [7.649, 10.114, 1.736], [4.671, 8.719, 8.394], [7.821, 6.648, 3.257], [10.293, 0.333, 3.504]]}}, "structure_relaxed_by_dft": {"cubic_cell_side_angstrom": 11.027, "positions_angstrom": {"Hf": [[4.905, 6.174, 1.366], [8.88, 4.384, 8.425], [3.399, 6.01, 6.266], [10.812, 6.04, 5.574], [6.52, 3.993, 5.836], [7.666, 9.929, 9.279], [4.409, 2.215, 8.429], [7.655, 6.906, 7.037]], "O": [[7.131, 0.594, 2.84], [2.532, 0.937, 4.458], [1.466, 5.242, 9.444], [8.366, 5.35, 2.536], [1.329, 2.828, 6.374], [8.471, 3.219, 6.527], [7.58, 8.716, 2.823], [3.869, 0.616, 9.623], [6.021, 4.056, 1.462], [1.356, 5.533, 6.749], [7.955, 10.245, 7.073], [3.202, 6.611, 2.588], [5.629, 9.234, 9.666], [10.709, 3.534, 7.988], [3.32, 6.942, 8.097], [2.246, 2.911, 3.274], [9.074, 5.442, 10.06], [4.494, 1.622, 2.401], [4.229, 3.537, 10.005], [2.09, 2.321, 9.156], [1.078, 7.138, 0.489], [0.578, 5.067, 2.06], [10.415, 4.24, 5.069], [2.773, 10.75, 0.624], [8.325, 2.915, 0.586], [6.089, 6.52, 3.032], [7.603, 5.79, 5.215], [3.217, 8.731, 9.879], [7.827, 8.935, 0.09], [9.56, 6.027, 7.189], [1.118, 0.03, 9.752], [8.056, 7.799, 8.895], [7.998, 0.363, 10.8], [7.05, 1.213, 5.514], [5.806, 10.587, 0.959], [5.861, 7.748, 7.332], [5.177, 5.339, 6.013], [1.365, 10.894, 7.122], [2.882, 4.646, 4.775], [6.552, 0.518, 8.597], [9.615, 1.143, 7.158], [3.678, 6.312, 10.756], [9.229, 2.354, 2.944], [6.898, 3.233, 3.886], [10.336, 9.168, 6.737], [9.483, 7.252, 1.132], [1.25, 6.466, 4.028], [3.619, 4.428, 1.628], [6.03, 2.024, 10.85], [9.648, 10.071, 9.225], [3.376, 3.877, 7.335], [0.873, 8.538, 2.659], [3.158, 9.98, 2.88], [4.818, 2.768, 4.967], [2.641, 1.999, 0.617], [9.248, 10.514, 4.612], [6.057, 2.696, 7.394], [3.51, 1.423, 6.731], [6.601, 6.411, 0.178], [3.609, 7.524, 5.032], [0.732, 0.683, 2.44], [9.45, 10.593, 1.851], [3.979, 9.783, 7.144], [0.903, 8.218, 8.882], [8.149, 2.508, 9.095], [9.832, 6.921, 3.817], [10.935, 1.434, 4.817], [1.868, 9.315, 5.088], [7.154, 5.109, 7.751], [4.799, 10.908, 4.765], [4.626, 8.221, 1.229], [8.186, 8.216, 5.458]], "Si": [[7.628, 1.918, 10.549], [8.995, 9.609, 5.932], [2.369, 0.94, 10.267]], "Ta": [[4.578, 2.923, 0.699], [8.232, 7.013, 10.698], [2.926, 2.73, 5.227], [1.603, 3.891, 8.173], [0.254, 9.88, 8.417], [5.789, 1.206, 4.056], [2.8, 10.712, 5.982], [7.814, 3.629, 2.293], [10.405, 2.606, 6.14], [2.237, 4.887, 2.937], [2.591, 0.799, 2.366], [2.115, 6.979, 10.003], [7.669, 1.335, 7.282], [2.572, 8.308, 3.609], [4.382, 9.684, 0.193], [11.027, 6.946, 2.184], [7.622, 10.152, 1.614], [4.475, 8.464, 8.301], [7.778, 6.943, 3.682], [10.005, 0.705, 3.279]]}}, "run_times": ["melt and quench on the learned potential PET-MAD-S 1.6 (with VASP's single points, to correct its pressure), 6 runs (96 to 103 atoms): 7,279 to 9,492 s each on 4 vCPUs (AMD EPYC).", "r²SCAN+rVV10 relaxation in VASP, 6 runs (96 to 103 atoms): 554 to 2,420 s each on 16 vCPUs (AMD EPYC, Intel Xeon).", "r²SCAN response to a field in VASP, 4 runs (96 to 103 atoms): 826 to 3,635 s each on 16 vCPUs (AMD EPYC, Intel Xeon).", "r²SCAN+rVV10 force constants in VASP, 4 runs (96 to 103 atoms): 543 to 833 s each on 16 vCPUs (AMD EPYC, Intel Xeon).", "r²SCAN+rVV10 elastic constants in VASP, 6 runs (96 to 103 atoms): 923 to 1,409 s each on 16 vCPUs (AMD EPYC, Intel Xeon).", "HSE06 levels in VASP, 4 runs (96 to 103 atoms): 147 to 314 s each on 16 vCPUs (AMD EPYC, Intel Xeon).", "r²SCAN optical spectrum in VASP, 4 runs (96 to 103 atoms): 654 to 1,137 s each on 16 vCPUs (AMD EPYC, Intel Xeon)."]}